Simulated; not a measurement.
{"formula": "NaCu2NpCl8", "space_group": "P-1", "property": "band gap", "method": {"name": "HSE06, without phonons or spin–orbit coupling", "program": "dft", "known_error": "We have no test on such magnets, and in our tests on four magnetic dioxides of actinides HSE06 missed the measured gap by 0.3 eV on average."}, "notes": ["The least direct gap is taken within one spin.", "Spin–orbit coupling, which is left out, splits a partly filled f shell, and may change this gap markedly.", "Coordinates of k are in the reciprocal axes of the conventional cell.", "The remaining notes are on the crystal's structure and ground state.", "r²SCAN binds monovalent Cu in halides too weakly against divalent Cu and the metal, by 0.3 to 0.5 eV for each Cu atom in our tests against measurement. So it makes the real CuCl, CuBr and CuI unstable, and halides with less Cu too stable.", "A partly filled 5f shell has several states in r²SCAN, and a calculation can end in one that is up to 0.1 eV per atom above the lowest, with another gap and another ranking of the magnetic orders.", "The ground state's moments on neptunium are the spins alone, without the orbital moments that spin–orbit coupling brings. The real moments on neptunium, and their order, may be quite different, or they may vanish.", "r²SCAN puts the filled 5f levels of neptunium too high and the empty ones too low, so the real gap may be much wider than r²SCAN's, as it was by 1.5 to 2 eV in our tests of three dioxides.", "r²SCAN+rVV10 can choose the wrong magnetic order, or give one to a crystal that really has none."], "structure": {"cell": {"a": 6.201, "b": 6.475, "c": 8.12, "alpha": 71.95, "beta": 89.78, "gamma": 76.03}, "sites": [["Na", "1a", 0, 0, 0], ["Cu", "2i", 0.4551, 0.3561, 0.1702], ["Np", "1b", 0, 0, 0.5], ["Cl", "2i", 0.1033, 0.2313, 0.6783], ["Cl", "2i", 0.1033, 0.2593, 0.2003], ["Cl", "2i", 0.4087, 0.7433, 0.5513], ["Cl", "2i", 0.4354, 0.7297, 0.0672]], "relaxed_in": "r²SCAN+rVV10", "starting_structure": "a calculated one from the Alexandria database"}, "values": {"band_gap_eV": 0.89, "gap_type": "indirect", "valence_top_at": "zone-boundary point k = (0.5, 0.5, 0.5)", "conduction_bottom_at": "zone-boundary point k = (0, 0.5, 0)", "least_direct_gap_eV": 1.01, "least_direct_gap_at": "zone-boundary point k = (0.5, 0.5, 0.5)", "band_gap_with_spin_orbit_eV": null}, "ground_state": {"method": "r²SCAN+rVV10", "program": "dft", "energy_above_hull_meV_per_atom": 39, "band_gap_eV": 0.29, "band_gap_with_spin_orbit_eV": 0.28, "magnetic_order": "ferrimagnetic"}, "notes_on_the_results": {"notes": ["Both edges belong to the majority spin.", "HSE06 with spin–orbit coupling isn't set up here for magnets. The change that the coupling makes in r²SCAN+rVV10 would leave a gap of 0.88 eV, but what it does to this partly filled shell there needn't hold in HSE06."]}, "run_times": {"this_property": ["HSE06 single point with band energies, 2 runs (12 atoms, 24 k-points, bands at 5 k-points, spin-polarised): 6.5 to 9.2 min each on 16 vCPUs (Intel Xeon).", "PBEsol+U single point, 2 runs (12 atoms, 12 k-points, spin-polarised): 38 s to 3.4 min each on 4 vCPUs (Intel Xeon).", "PBEsol+U search for the lowest filling of the orbitals (12 atoms, 12 k-points, spin-polarised, light settings): 2.9 min on 4 vCPUs (Intel Xeon).", "Together these used 4.6 vCPU-hours."]}}